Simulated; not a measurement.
{"formula": "Bi2NiScO6", "space_group": "Pc", "property": "magnetic ordering temperature, exchange couplings and magnons", "method": {"name": "r²SCAN linear response, with a classical Monte Carlo", "program": "The DFT code and UppASD 6.0.2"}, "notes": ["These values belong to the calculated collinear order, which may well not be the real one, and another order would have others.", "The spins are turned slightly, with all the electrons free to relax, and the energy is mapped on E = −Σ J e·e over pairs of unit vectors, so a positive J favours parallel spins.", "The response leaves out the U with which the crystal was relaxed.", "The model leaves out anisotropy, which can hold a collinear order against a small gain.", "The Curie–Weiss temperature is much rougher than an ordering temperature, and can have the wrong sign where couplings compete.", "A coupling's neighbours are the number of such pairs that an atom of its first site has, on average.", "With the same couplings, quantum spins S would have mean-field and Curie–Weiss temperatures (S + 1)/S times as large as these classical ones.", "An element's sites are numbered as they come in the structure.", "The values leave out spin–orbit coupling.", "The remaining notes are on the crystal's structure and ground state.", "In our tests on oxides of divalent Mn or Ni, the gap in r²SCAN with a U was mostly too narrow, by up to 1.8 eV.", "r²SCAN+U can choose the wrong magnetic order, or give one to a crystal that really has none."], "caution": "Some of these results are doubtful; see the notes after them.", "values": {"neel_temperature_K": null, "mean_field_temperature_K": null, "curie_weiss_temperature_K": -53, "model_keeps_the_order": false, "magnon_bandwidth_meV": null, "mean_spins_with_what_they_induce_μB": {"Ni": 1.99}, "chief_couplings": [{"pair": "Ni–Ni", "distance_Å": 5.44, "neighbours": 2, "spins": "parallel", "J_meV": 1.97}, {"pair": "Ni–Ni", "distance_Å": 5.57, "neighbours": 2, "spins": "opposed", "J_meV": -4.73}, {"pair": "Ni–Ni", "distance_Å": 5.57, "neighbours": 2, "spins": "opposed", "J_meV": -3.14}, {"pair": "Ni–Ni", "distance_Å": 5.63, "neighbours": 2, "spins": "opposed", "J_meV": 0.89}, {"pair": "Ni–Ni", "distance_Å": 5.63, "neighbours": 2, "spins": "opposed", "J_meV": -0.1}, {"pair": "Ni–Ni", "distance_Å": 5.81, "neighbours": 2, "spins": "parallel", "J_meV": -1.31}, {"pair": "Ni–Ni", "distance_Å": 7.88, "neighbours": 2, "spins": "parallel", "J_meV": 0.72}, {"pair": "Ni–Ni", "distance_Å": 7.96, "neighbours": 2, "spins": "parallel", "J_meV": -0.76}, {"pair": "Ni–Ni", "distance_Å": 7.96, "neighbours": 2, "spins": "parallel", "J_meV": 0.43}, {"pair": "Ni–Ni", "distance_Å": 9.89, "neighbours": 2, "spins": "opposed", "J_meV": -1.29}, {"pair": "Ni–Ni", "distance_Å": 9.89, "neighbours": 2, "spins": "opposed", "J_meV": -0.36}]}, "structure": {"cell": {"a": 5.439, "b": 5.808, "c": 9.57, "beta": 124.55}, "sites": [["Bi", "2a", 0, 0.1926, 0], ["Bi", "2a", 0.4558, 0.2934, 0.4772], ["Ni", "2a", 0.7171, 0.255, 0.2279], ["Sc", "2a", 0.2192, 0.2488, 0.7326], ["O", "2a", 0.0838, 0.0745, 0.269], ["O", "2a", 0.3388, 0.4399, 0.1768], ["O", "2a", 0.4477, 0.0374, 0.6558], ["O", "2a", 0.5966, 0.2895, 0.9811], ["O", "2a", 0.8481, 0.1955, 0.4745], ["O", "2a", 0.9465, 0.4209, 0.7888]], "relaxed_in": "r²SCAN+U (U = 2.4 eV on Ni)", "starting_structure": "a calculated one from the Alexandria database"}, "ground_state": {"method": "r²SCAN+U", "program": "dft", "energy_above_hull_meV_per_atom": 85, "magnetic_order": "antiferromagnetic", "kind_of_order_is_decided_in_this_method": null}, "notes_on_the_results": {"notes": ["In this calculation it is an insulator, with a gap of 0.34 eV. That is judged on a k-mesh, between whose points so narrow a gap may close. The moments on Bi1 (0.11 μB), O6 (0.13 μB), O3 (0.15 μB), O2 (0.13 μB) and O4 (0.14 μB) count as induced, and not as spins. Induced moments are by Hirshfeld's partitioning.", "All of one atom's couplings add up to: Ni +20.0 meV. In such a sum each counts as positive where it favours this order. The model fades them out between 7 and 14 Å, and each sum is of the faded ones, though the chief couplings are given whole. In the model, parallel spins lie 17 meV per spin above this order, with the structure held.", "Cooled in UppASD, the model ends in another collinear order, 1.7 meV per spin below this order. That gain is 14.8% of the cooled state's energy. In that state the Ni–Ni pairs at 5.81 Å that are parallel in this order have a mean cosine of −1.00, and the Ni–Ni pairs at 7.96 Å that are parallel in this order have a mean cosine of −1.00.", "In a classical Monte Carlo (UppASD) the cooled state orders at 60 K, against 91 K in mean field. Since that state isn't the collinear order that was calculated, neither of its temperatures is given as a value. Couplings from small turns may not hold so far from the calculated order, so they suggest only that turning some spins would lower it.", "The response is on a k-mesh of 72 points, with a smearing of 0.05 eV.", "For Cr, Mn, Fe and Ni, r²SCAN's couplings are usually too strong (judging by Alaei et al., arXiv:2504.15764). Classical spins order too low, which partly hides that in the temperature.", "The remaining notes are on the crystal's structure and ground state.", "Whether the kind of order is decided isn't given, since it didn't pass our checks.", "The crystal's relaxation began in space group P2_1/c with 20 atoms in the primitive cell, and didn't keep that symmetry.", "Against the structure on which the magnetic orders were first compared, the lowest one's relaxation shifts atoms by up to 0.21 Å."]}, "run_times": {"this_property": ["r²SCAN single point (40 atoms, 36 k-points, spin-polarised, light settings): 2.4 min on 16 vCPUs (AMD EPYC).", "r²SCAN single point with exchange couplings (40 atoms, 72 k-points, spin-polarised): 15 min on 60 vCPUs (Intel Xeon).", "UppASD, classical Heisenberg Monte Carlo temperature scan with the model's ground state (4 spins and 164 couplings per cell, supercells of some thousands of spins): 3.3 min on 2 vCPUs (AMD EPYC).", "Together these used 16 vCPU-hours."]}}